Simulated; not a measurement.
{"formula": "Hf2Zr", "space_group": "Cmcm", "property": "plasma frequency and Fermi velocity", "method": {"name": "r²SCAN", "program": "The DFT code and BoltzTraP2 26.3.1", "known_error": "In our tests on 28 metals, its plasma frequencies missed the measured ones by 13% in the median and were mostly too high, most of all in the magnets Fe and FeSn, at 1.7 and 2.6 times the measured."}, "notes": ["BoltzTraP2 interpolated the bands from 651 irreducible k-points. The sums over the Fermi surface are at 300 K, without spin–orbit coupling. The plasma frequency is Drude's, unscreened. All electrons are taken to have one mean free path λ, which isn't calculated. Correlations that make electrons heavier are left out."], "values": {"plasma_frequency_eV": 3.82, "rms_fermi_velocity_1e5_m_per_s": 4.54, "resistivity_times_mean_free_path_1e-16_ohm_m2": 16.1, "lowest_plasma_frequency_eV": 3.12, "highest_plasma_frequency_eV": 4.33, "resistivity_times_mean_free_path_along_best_axis_1e-16_ohm_m2": 11.7, "resistivity_times_mean_free_path_along_worst_axis_1e-16_ohm_m2": 25.3}, "structure": {"cell": {"a": 3.216, "b": 16.716, "c": 5.074}, "sites": [["Hf", "4c", 0, 0.1131, 0.25], ["Hf", "4c", 0, 0.7762, 0.25], ["Zr", "4c", 0, 0.4438, 0.25]], "relaxed_in": "r²SCAN", "starting_structure": "a calculated one from the Alexandria database"}, "ground_state": {"method": "r²SCAN", "program": "dft", "energy_above_hull_meV_per_atom": 19, "magnetic_order": "none"}, "notes_on_the_results": {"notes": ["The plasma frequency is 4.33 eV along c, 3.92 along a and 3.12 along b, with a root mean square of 3.82. On their own k-mesh, these sums have 0.62 states per eV and atom at the Fermi level.", "The resistivity times λ is 11.7 × 10⁻¹⁶ Ω m² along c, 16.2 along a and 25.3 along b, with a harmonic mean of 16.1."]}, "run_times": {"this_property": ["r²SCAN single point with band energies (6 atoms, 336 k-points, bands at 108 k-points): 16 s on 4 vCPUs (AMD EPYC).", "r²SCAN single point with band energies, 4 runs (6 atoms, 336 k-points): from 10 s (bands at 320 k-points) to 15 s (bands at 651 k-points) on 16 vCPUs (AMD EPYC), summing to 48 s.", "BoltzTraP2, band interpolation and Boltzmann transport, 3 runs (6 atoms, 10 bands): from 4 s (108 irreducible k-points) to 5 s (651 irreducible k-points) on 4 vCPUs (AMD EPYC), summing to 13 s.", "Together these used 15 vCPU-minutes."]}}